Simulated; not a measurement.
{"formula": "CaBiS2F", "space_group": "P4/nmm", "property": "refractive index and optical absorption", "method": {"name": "r²SCAN with spin–orbit coupling, by independent particles, with the shift that would give HSE06's gap without the coupling, and without excitons, local fields or phonons", "program": "dft", "known_error": "In our tests it missed 15 measured gaps of compounds of Tl, Pb or Bi by 0.4 eV on average, mostly too low, and eight refractive indices were 4% too high."}, "notes": ["Each transition is smeared by 0.1 eV, which limits how well an onset is placed.", "Local fields would lower the index and the absorption most for light polarised perpendicular to its layers. In our tests on four layered semiconductors, that index less the one within the layers was 0.2 to 0.6 too high, so a large birefringence may be half the real one, and a small one many times too small or of the wrong sign.", "The remaining notes are on the crystal's structure and ground state.", "The ground state's two gaps alone don't show whether spin–orbit coupling has inverted the bands.", "Without spin–orbit coupling, the gap in r²SCAN+rVV10 of a compound of Pb, Bi or Po can be far wider than the real one, as it is in PbTe and Bi₂Te₃.", "With spin–orbit coupling a gap in r²SCAN+rVV10 is usually too narrow, unless the bands are inverted, so it needn't be nearer the real one than the gap without."], "structure": {"origin_choice": 2, "cell": {"a": 3.93, "c": 13.745}, "sites": [["Ca", "2c", 0.25, 0.25, 0.0945], ["Bi", "2c", 0.25, 0.25, 0.6371], ["S", "2c", 0.25, 0.25, 0.3905], ["S", "2c", 0.25, 0.25, 0.8187], ["F", "2a", 0.75, 0.25, 0]], "relaxed_in": "r²SCAN+rVV10", "starting_structure": "a calculated one from the Alexandria database"}, "values": {"refractive_index_at_long_wavelengths": 3.86, "electronic_permittivity": 15.7, "refractive_index_at_589_nm": 4.16, "refractive_index_at_589_nm_by_polarisation": {"across c": 4.79, "along c": 2.92}, "birefringence_at_long_wavelengths": 1.885, "birefringence_at_589_nm": 1.871, "abbe_number": null, "onset_of_direct_absorption_at_1_per_μm_eV": 0.57, "onset_above_band_gap_eV": 0.0, "onset_of_direct_absorption_at_10_per_μm_eV": 1.41, "direct_absorption_at_589_nm_per_μm": 43, "efficiency_of_an_ideal_solar_cell_0.5_μm_thick_by_direct_absorption_percent": 17.8}, "ground_state": {"method": "r²SCAN+rVV10", "program": "dft", "energy_above_hull_meV_per_atom": 26, "magnetic_order": "none"}, "notes_on_the_results": {"notes": ["Every transition is moved up by 0.18 eV, which without the coupling would make the least direct gap 1.11 eV, as in HSE06. The coupling narrows r²SCAN's least direct gap by 0.54 eV, to 0.39 eV, which the shift makes 0.57 eV. It narrows r²SCAN's band gap by 0.54 eV, and the same change turns the 1.11 eV in HSE06 into 0.57 eV.", "Some polarisation reaches 1 per μm at 0.57 eV, and at 1.68 eV all of them do, a spread of 1.11 eV. By axis, it is first reached at 0.57 eV across c and 1.68 eV along c.", "Up to 8 eV, the mean ε₂, smoothed, has peaks of 8.4 at 0.7 eV, 19 at 2.2 eV, 6.8 at 5.2 eV and 5.8 at 6.4 eV.", "Light of 589 nm lies above the direct gap, so the index there is the real part of a complex one, which we haven't tested and which can change fast with the wavelength. The mean index doesn't rise from 656 nm to 486, where it is 4.08 and 2.58, so it has no Abbe number.", "The mean indices, the absorption, its onsets and the efficiency are from n and k averaged over the three principal polarisations, whose permittivities are the eigenvalues of the complex tensor. The electronic permittivity is the mean of those eigenvalues in the static limit, and so needn't be the mean index squared. At 589 nm the three polarisations have indices of 2.92, 4.79 and 4.79, and coefficients 4πk/λ of 3.5, 62 and 62 per μm. Where the polarisations differ much, a real film or powder can be far from their mean, depending on its grains' size and orientation.", "Sunlight (AM1.5G) offers 63.9 mA/cm² above the band gap of 0.57 eV, of which a film 500 nm thick on a mirror, with no reflection at its front, absorbs 63.8. With only the radiative loss of a perfect absorber with that gap, a film's efficiency would be 17.8%.", "Without the coupling, by the same functional and shift, absorption would reach 1 per μm at 1.11 eV, which is at its band gap of 1.11 eV; the spread between polarisations would be 1.24 eV; at 589 nm the absorption would be 28 per μm and the index 3.80; a film's efficiency would be 32.8%."]}, "run_times": {"this_property": ["r²SCAN single point, 2 runs (10 atoms): 9 s (50 k-points) and 11 s (196 k-points) on 4 vCPUs (AMD EPYC).", "r²SCAN single point with band energies, 5 runs (10 atoms, 50 k-points): from 8 s (bands at 4 k-points) to 12 s (bands at 41 k-points) on 4 vCPUs (AMD EPYC), summing to 46 s.", "HSE06 single point with band energies (10 atoms, 98 k-points, bands at 3 k-points): 22 s on 16 vCPUs (AMD EPYC).", "r²SCAN+SOC single point with band energies (10 atoms, 50 k-points, with a search for the band edges over many further k-points): 14 s on 16 vCPUs (AMD EPYC).", "r²SCAN+SOC ground state and band symmetries (10 atoms, 72 k-points): 27 s on 16 vCPUs (AMD EPYC).", "r²SCAN+SOC single point with independent-particle optics (10 atoms, 128 k-points, 8,192-point k-mesh for the optics, 102 empty bands): 16 min on 32 vCPUs (AMD EPYC).", "r²SCAN single point with independent-particle optics (10 atoms, 128 k-points, 8,192-point k-mesh for the optics, 51 empty bands): 2.1 min on 16 vCPUs (AMD EPYC).", "r²SCAN single point with independent-particle optics (10 atoms, 72 k-points, 51 empty bands): 83 s on 4 vCPUs (AMD EPYC).", "Together these used 9.4 vCPU-hours."]}}